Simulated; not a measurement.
{"formula": "K6Na2MnW6O24·12H2O", "space_group": "R-3m", "property": "orbital make-up of the electronic states", "method": {"name": "r²SCAN+U (U = 1.7 eV on Mn and 3 eV on W), with Löwdin's projections of the states", "program": "our DFT code", "known_error": "In our tests on eleven compounds of Cr to Ni, VASP's U, which acts on other orbitals than our DFT code's, gave the d states 1 to 9 points more of the valence edge, in one made the lowest empty state another band's, and moved the d states' centre up by up to 0.4 eV and the anion's p down by up to 0.6 in the five where those were compared, while another choice of orbitals often changes a share by 10 to 60% of itself."}, "notes": ["Our DFT code projects the states on free atoms' orbitals, made orthogonal by Löwdin's method, and our own script averages over energy, so counts and shares are approximate.", "A shell's centre is the mean energy of the middle 80% of its filled states, over all its element's atoms, and its marks are the means around their 10% and 90% points. Its count includes its share of the bonds, so a formally empty shell has one too.", "What a shell has below the lowest energy that is counted, as in the 2s bands of N, O and F, is left out, so its count can be short.", "Energies are from the valence-band top, and states are counted down to −12 eV, or −17 for K 3p. A shell may have gaps between its marks, so its centre is a mean and needn't be a level. Weight in a distant band can pull a mark far out, and the centre too.", "The U lowers the filled states of the shell that it acts on and raises the empty ones, so these figures depend on its size.", "The shares of the highest filled and the lowest empty state are means over any states that are degenerate with them. Those within 0.3 eV can differ, since a flatter band nearby can outweigh that state.", "The rest of the states lies in shells that aren't named, such as most elements' outer s, or in no orbital, as between the atoms. Most metals' empty p shells aren't projected on, so their neighbours' counts and shares take in part of that weight.", "These states are calculated without spin–orbit coupling, which would split W 5d.", "The remaining notes are on the crystal's structure and ground state.", "In our tests on oxides, the gap in r²SCAN with a U missed measured ones by 0.5 eV on average, and was about as often too wide as too narrow.", "r²SCAN+U can choose the wrong magnetic order, or give one to a crystal that really has none."], "caution": "The crystal's structure or ground state is in some doubt; see the notes after the results.", "values": {"filled_shells": {"K 3p": {"electrons_per_atom": 6.0, "centre_eV": -11.09, "lower_mark_eV": -11.1, "upper_mark_eV": -11.0}, "Mn 3d": {"electrons_per_atom": 4.8, "centre_eV": -3.36, "lower_mark_eV": -5.4, "upper_mark_eV": -1.0}, "W 5d": {"electrons_per_atom": 3.0, "centre_eV": -3.96, "lower_mark_eV": -5.4, "upper_mark_eV": -2.2}, "O 2p": {"electrons_per_atom": 4.9, "centre_eV": -2.61, "lower_mark_eV": -6.1, "upper_mark_eV": -0.8}, "H 1s": {"electrons_per_atom": 0.4, "centre_eV": -6.76, "lower_mark_eV": -7.3, "upper_mark_eV": -3.9}}, "shares_within_0.3_eV_of_the_valence_band_top_percent": {"O 2p": 95, "Mn 3d": 3, "the rest": 2}, "shares_within_0.3_eV_of_the_conduction_band_bottom_percent": {"Mn 3d": 46, "O 2p": 45, "W 5d": 4, "the rest": 6}, "shares_of_the_highest_filled_state_percent": {"O 2p": 99, "the rest": 1}, "shares_of_the_lowest_empty_state_percent": {"Mn 3d": 46, "O 2p": 44, "W 5d": 4, "the rest": 6}, "other_spins_edge_below_the_valence_band_top_eV": 0.08, "other_spins_edge_above_the_conduction_band_bottom_eV": 0.74, "top_and_bottom_have_opposite_spins": false}, "structure": {"cell": {"a": 13.043, "c": 18.267}, "sites": [["K", "18h", 0.1443, 0.8557, 0.1882], ["Na", "6c", 0, 0, 0.2661], ["Mn", "3a", 0, 0, 0], ["W", "18f", 0.2449, 0, 0], ["O", "18h", 0.0746, 0.9254, 0.0517], ["O", "18h", 0.0904, 0.9096, 0.33], ["O", "18h", 0.0884, 0.9116, 0.804], ["O", "18h", 0.1447, 0.8553, 0.945], ["O", "36i", 0.0226, 0.3895, 0.2656], ["H", "18h", 0.0985, 0.9015, 0.8556], ["H", "18h", 0.1261, 0.8739, 0.7774], ["H", "36i", 0.0442, 0.2077, 0.3575]], "relaxed_in": "r²SCAN+U (U = 1.7 eV on Mn and 3 eV on W)", "starting_structure": "a measured one from the Crystallography Open Database"}, "ground_state": {"method": "r²SCAN+U", "program": "our DFT code", "energy_above_hull_meV_per_atom": 0, "magnetic_order": "ferromagnetic", "kind_of_order_is_decided_in_this_method": false}, "notes_on_the_results": {"notes": ["The highest energy at which K 3p holds most of the states is −11.00 eV, and the next band begins 3.65 eV above that.", "The remaining notes are on the crystal's structure and ground state.", "The magnetic order is undecided, since the lowest states are too close to rank with confidence. The spins lie 9.7 Å or more apart and hardly couple, so they would be paramagnetic at all but the lowest temperatures."]}, "run_times": {"this_property": ["Our DFT code, r²SCAN+U single point with density of states (75 atoms, 3×3×3 k-mesh, 6×6×6 k-mesh for the density of states, spin-polarised): 4.1 min on 16 vCPUs (AMD EPYC)."]}}